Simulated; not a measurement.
{"stack_from_the_bottom_up": "Ru(0001) | 3 atomic planes of Ta-terminated rock-salt TaN(111) | Ru(0001)", "subject": "The electrical resistance and the adhesion of a thin crystalline layer between two conductors, as at the floor of a via in a chip's wiring.", "series": ["Conductors on both sides of 3 atomic planes of Ta-terminated rock-salt TaN(111) (what changes is the conductor, and with it the match of the lattices)", "Ru(0001) | 3 atomic planes of Ta-terminated rock-salt TaN(111) | another conductor (what changes is that conductor, and with it the match of the lattices)", "Films of Ta-terminated rock-salt TaN(111) between two crystals of Ru(0001) (what changes is the film's thickness)"], "method": {"structure": "Plane-wave PAW r²SCAN in our DFT code, at 0 K, with a smooth cutoff centred on 510 eV and no spin–orbit coupling. The slab has 49 atoms and 25 Å², with vacuum beyond it and a dipole correction. Its crystals share one plane lattice, at which each bulk was relaxed along the normal. Each lead's outer planes keep that bulk's spacing, and the upper ones move as one block. The rest was relaxed with 28 k-points in the plane and 0.2 eV of Gaussian smearing, without spin.", "search": "The learned potentials PET-MAD-XS and PET-MAD proposed forms, in 360 relaxations and short anneals. Those varied each crystal's translation and twin, and the number of each lead's atoms at its face (by whole formula units), which come from or go to its bulk. 2 of 2 independent searches ended within 0.01 J/m² of PET-MAD's lowest. r²SCAN relaxed 3 forms, and the lowest that kept both leads' crystals whole is given. The faces, their terminations and orientation, and the repeat were chosen, and not searched. The interfaces were kept sharp, so mixing and reaction weren't tried. A separate search, which let N move, follows the structure.", "resistance": "Landauer transmission at zero bias between two semi-infinite perfect crystals, from plane-wave PAW DFT in our DFT code, in r²SCAN, PBEsol and LAK (the meta-GGA of Lebeda, Aschebrock and Kümmel), all on one structure. The junction's potential comes from a slab of 93 atoms, with about 15 Å or more of each crystal, k-points that span 38 Å or more, a Gaussian smearing of 0.1 eV and no search for lower electronic states. Each crystal's potential comes from a bulk run of its own. The plane waves fade out smoothly around 510 eV in r²SCAN, 480 eV in PBEsol and 570 eV in LAK. The conductance per area, G, is averaged over the electrons' energies at 300 K, with the atoms at rest, and is summed over 202 inequivalent k-points in r²SCAN, on a fixed mesh of 20×20. With G₁ and G₂ the perfect crystals' ballistic conductances, the specific resistance is 1/G − (1/G₁ + 1/G₂)/2, a formula that takes the arriving electrons' directions to be randomised. 1 fΩ m² is 10⁻¹⁵ Ω m².", "adhesion": "The work of adhesion parts two materials. A bare lead is left with a perfect, pure face, for which any atoms come from or go to its bulk, and a film stays on its other side. The stack has the same layers from both ends, so only its upper side was parted. Each half keeps the stack's plane lattice, and was shaken and relaxed by r²SCAN, with no search for reconstructions. The energies are single points with 66 k-points and 0.15 eV of smearing, extrapolated to none, each with a search for lower electronic states, which tries other magnetic orders in r²SCAN only. PBEsol and RPBE use r²SCAN's structures, scaled evenly to their own mean volume of the two leads."}, "checks_and_errors": {"resistance": "This method missed its lab check. On sharp joins of 27 pairs of elemental metals, the main method differed from the resistances measured in cold, mostly sputtered multilayers by a factor of 1.8 on average, with 16 too high, and several off by over threefold. A magnet counted by a quarter of the sum of its two spins' resistances. Without the 4 pairs that mix most in those samples the mean factor was 1.6. Where two pairs' measurements differ by over 75%, it ordered them rightly 83% of the time. Through a layer of h-BN it was many orders of magnitude under the one measurement, whose transferred sheet may not have been in clean contact. We found no usable measurement for a conducting liner, a residue or a compound's join. As a second code, SIESTA with TBtrans repeated 88 of our smaller junctions in PBEsol, on the same structures and by the same formula. Of those, 53 had a liner or residue, and 81 were drawn at random. It gave no result on 2 more. It hadn't finished 2 more. Our DFT code's whole resistance differed from SIESTA's by a median 1.9%, and by at most 17%.", "adhesion": "Works of adhesion missed our lab check, on 12 similar pairs, nearly all with Cu. Clean cells at 0 K differed from the measurements, most of which were made hot, by 99% of their size on average (10 too high).", "our_tests_of_these_stacks": "In 12 stacks, longer leads with refined k-points moved the resistance by under 4%, but by 9% through graphene. In eight, denser k-points moved the work by under 1%. Relaxing 4 Å more of each lead moved the work by up to 3%, and the resistance by up to 4% in six joins and by 5, 9 and 21% through three crystalline films. In 11 such stacks drawn at random, a search of twice the effort from another seed found a form over 0.01 J/m² lower once, by 0.08 J/m². The match matters more: Mo(001) | TiN(001) | Mo(001) had about three times the resistance and twice the adhesion with Mo[100] along TiN[110], atom for atom, as with their cube axes aligned, at 8:9 cells.", "limits": "The film has no vacancies or grain boundaries, and its atoms are at rest, so it lacks a real film's own resistivity, and its resistance needn't rise with its thickness. A real liner is often amorphous, off its formula or oxidised. A small repeat has no widely spaced misfit dislocations, and fixes the crystals' orientation and strain. The given work keeps TaN's Ta face ideal, both in the stack and bare, though the bare face is only a local minimum. "}, "layers_in_r²SCAN": {"lower Ru": {"crystal": "hcp", "surface_cells": 4, "principal_strains_in_the_plane_percent": [-0.1, -0.1], "strain_along_the_normal_percent": 0.1}, "TaN": {"crystal": "rock salt", "surface_cells": 3, "principal_strains_in_the_plane_percent": [0.3, 0.3], "height_from_its_lowest_atom_to_its_highest_A": 2.55, "mean_and_largest_distance_of_an_atom_from_its_crystal's_site_A": [0.07, 0.13], "least_angle_between_its_closest_rows_of_metal_atoms_and_those_of_the_crystal_below_deg": 30}, "upper Ru": {"crystal": "hcp", "surface_cells": 4, "principal_strains_in_the_plane_percent": [-0.1, -0.1], "strain_along_the_normal_percent": 0.1, "least_angle_between_its_closest_rows_of_metal_atoms_and_those_of_the_crystal_below_deg": 30}, "atoms_added_to_the_lower_and_the_upper_lead's_perfect_face": [0, 0]}, "resistance": {"by_method": {"r²SCAN": {"specific_resistance_fOhm_m2": 0.914, "conductance_per_fOhm_m2": 0.6603, "perfect_crystal's_ballistic_conductance_per_fOhm_m2": 1.66, "percent_of_channels_reflected": 60.3, "change_in_the_resistance_on_every_other_k_point_percent": 1.7}, "PBEsol": {"specific_resistance_fOhm_m2": 0.889, "conductance_per_fOhm_m2": 0.6702, "perfect_crystal's_ballistic_conductance_per_fOhm_m2": 1.66, "percent_of_channels_reflected": 59.6, "change_in_the_resistance_on_every_other_k_point_percent": 1.1}, "LAK": {"specific_resistance_fOhm_m2": 0.946, "conductance_per_fOhm_m2": 0.6473, "perfect_crystal's_ballistic_conductance_per_fOhm_m2": 1.67, "percent_of_channels_reflected": 61.2, "change_in_the_resistance_on_every_other_k_point_percent": 2.3}}, "range_across_methods_as_percent_of_their_mean": 6.2, "what_it_adds_to_a_via_of_10_by_10_nm_in_r²SCAN_ohm": 9.14}, "adhesion": {"TaN | upper Ru": {"work_of_adhesion_J_m2": {"r²SCAN": 5.99, "PBEsol": 6.11, "RPBE": 5.17}, "work_functions_of_the_parted_faces_in_r²SCAN_eV": {"lower half": 4.98, "upper half": 4.96}}}, "with_copper_for_comparison": {"Cu(111) | 3 atomic planes of Ta-terminated rock-salt TaN(111) | Cu(111)": {"specific_resistance_fOhm_m2": {"r²SCAN": 0.995, "PBEsol": 1.0, "LAK": 0.983}, "work_of_adhesion_J_m2": {"r²SCAN": 4.01, "PBEsol": 4.2, "RPBE": 3.21}, "notes": ["These values are for the TaN's ideal Ta face. The lowest form that we found with N moved out from beneath such a face (1 N at the lower face, where each plane has 9 sites) is 0.08 J/m² higher in r²SCAN (2% of that interface's work)."]}}, "bonds_and_charges_in_r²SCAN": {"lower Ru | TaN": {"spacing_of_the_two_first_layers_A": 2.2, "their_ranges_of_heights_A": [0.01, 0.0], "pairs_of_the_two_materials": {"Ru-N": {"shortest_A": 3.6}, "Ru-Ta": {"shortest_A": 2.46, "within_3.48_A": {"per_nm2": 47.5, "mean_A": 2.9}}}, "atoms_at_the_interface": {"lower Ru": {"Ru": {"atoms": 4, "mean_bader_charge_e": -0.37}}, "TaN": {"Ta": {"atoms": 3, "mean_bader_charge_e": 1.42}}}}, "TaN | upper Ru": {"spacing_of_the_two_first_layers_A": 2.21, "their_ranges_of_heights_A": [0.0, 0.01], "pairs_of_the_two_materials": {"N-Ru": {"shortest_A": 3.6}, "Ta-Ru": {"shortest_A": 2.46, "within_3.48_A": {"per_nm2": 47.5, "mean_A": 2.9}}}, "atoms_at_the_interface": {"TaN": {"Ta": {"atoms": 3, "mean_bader_charge_e": 1.42}}, "upper Ru": {"Ru": {"atoms": 4, "mean_bader_charge_e": -0.37}}}}, "the leads' deeper relaxed planes": {"lower Ru": {"Ru": {"atoms": 8, "mean_bader_charge_e": 0.0}}, "upper Ru": {"Ru": {"atoms": 8, "mean_bader_charge_e": 0.0}}}, "net_bader_charge_e_per_nm2": {"lower Ru": -5.9, "TaN": 11.8, "upper Ru": -5.9}}, "notes": ["These values are for the TaN's ideal Ta face. The lowest form that we found with N moved out from beneath such a face (1 N at the lower face, where each plane has 3 sites) is 0.80 J/m² higher in r²SCAN (13% of that interface's work). So small a repeat can't show whether a smaller share would gain."], "structure": {"about": "The relaxed slab. Its first 8 atoms and its next 8 are perfect crystal, which the lower and the upper lead continue.", "cell_A": [[5.4007, 0.0, 0.0], [-2.7003, 4.6771, 0.0], [0.0, 0.0, 38.0]], "atoms_A": [["Ru", 0.0, 0.0, 8.633], ["Ru", -1.35, 2.339, 8.633], ["Ru", 2.7, 0.0, 8.633], ["Ru", 1.35, 2.339, 8.633], ["Ru", -1.35, 3.898, 6.5], ["Ru", 0.0, 1.559, 6.5], ["Ru", 1.35, 3.898, 6.5], ["Ru", 2.7, 1.559, 6.5], ["Ru", 1.357, 3.903, 28.413], ["Ru", 2.707, 1.564, 28.413], ["Ru", -1.344, 3.903, 28.413], ["Ru", 0.006, 1.564, 28.413], ["Ru", 2.707, 0.005, 30.545], ["Ru", 1.357, 2.344, 30.545], ["Ru", 0.006, 0.005, 30.545], ["Ru", -1.344, 2.344, 30.545], ["Ru", -1.221, 3.873, 15.042], ["Ru", -0.084, 1.465, 15.041], ["Ru", 1.352, 3.901, 15.05], ["Ru", 2.659, 1.685, 15.042], ["Ru", -2.679, 4.648, 12.872], ["Ru", -1.35, 2.341, 12.884], ["Ru", 2.716, 0.036, 12.873], ["Ru", 1.314, 2.337, 12.872], ["Ru", -1.339, 3.899, 10.754], ["Ru", -0.005, 1.553, 10.754], ["Ru", 1.351, 3.9, 10.768], ["Ru", 2.696, 1.571, 10.754], ["Ta", 3.099, 3.919, 17.249], ["Ta", 3.164, 0.726, 17.248], ["Ta", 0.496, 2.378, 17.25], ["N", 1.353, 0.782, 18.522], ["N", -1.348, 2.341, 18.39], ["N", 1.354, 3.9, 18.654], ["Ta", -0.489, 3.864, 19.794], ["Ta", -0.457, 0.839, 19.796], ["Ta", 2.308, 2.323, 19.795], ["Ru", 1.227, 2.369, 22.002], ["Ru", 2.79, 0.1, 22.003], ["Ru", -1.345, 2.341, 21.994], ["Ru", 2.748, 4.557, 22.002], ["Ru", 2.685, 1.594, 24.172], ["Ru", 1.356, 3.901, 24.16], ["Ru", -0.009, 1.529, 24.171], ["Ru", -1.308, 3.904, 24.173], ["Ru", 1.346, 2.342, 26.291], ["Ru", 2.711, 0.011, 26.291], ["Ru", -1.345, 2.341, 26.277], ["Ru", -2.69, 4.67, 26.291]]}, "forms_with_N_moved_into_an_interface": {"method": "A separate search moved N from the plane just beneath either Ta face into the interface, and left vacancies. An N counts as moved if it ends beyond the outer Ta plane's mean height. In 225 relaxations, the learned potentials PET-MAD-XS and PET-MAD varied how many moved, their places and the crystals' translation. r²SCAN relaxed their lowest form for 2 counts of moved N. The share between the two faces is the potentials' choice, and an energy covers both. N wasn't taken from deeper planes or dissolved in a neighbour, so a lower form may well exist, and no barrier was calculated. The single points, transmissions and partings are made as for the given form, and the last two only where this one is lower.", "r²SCAN_energy_over_the_lowest_ideal_form_on_the_relaxations'_k_points_J_m2": {"1 N at the lower face and 0 at the upper": 0.79, "1 N at the lower face and 1 at the upper": 2.09}, "the_lowest": {"form": "At lower Ru | TaN, 1 N, for a plane's 3, lies 1.1 Å beyond the mean height of the TaN's outer Ta plane, and 2.1 Å from the nearest atom (Ru) of the other material.", "single_point_energy_over_the_given_form_J_m2": {"r²SCAN": 0.8, "PBEsol": 0.71, "RPBE": 0.71}}}, "run_times": ["r²SCAN relaxation of a bulk crystal, in our DFT code, 2 runs (2 atoms): 6 to 8 s each on 8 vCPUs (AMD EPYC).", "r²SCAN relaxation of the bulk crystals on their common plane lattice, in our DFT code (2 atoms): 24 s on 8 vCPUs (AMD EPYC).", "search for the stack's forms with the learned potentials PET-MAD-XS and PET-MAD, 2 runs (49 atoms): 158 to 292 s each on 16 vCPUs (AMD EPYC, Intel Xeon).", "r²SCAN relaxation of the stack, in our DFT code, 3 runs (49 atoms): 235 to 512 s each on 16 vCPUs (AMD EPYC).", "r²SCAN single point, in our DFT code (49 atoms): 46 s on one H100.", "r²SCAN relaxation of one of the parted halves, in our DFT code, 2 runs (20 to 29 atoms): 26 to 77 s each on 16 vCPUs (AMD EPYC).", "r²SCAN single point, in our DFT code, 3 runs (20 to 49 atoms): 294 to 2,618 s each on 16 vCPUs (AMD EPYC, Intel Xeon).", "PBEsol relaxation of a bulk crystal, in our DFT code (2 atoms): 10 s on 8 vCPUs (AMD EPYC).", "PBEsol single point, in our DFT code, 3 runs (20 to 49 atoms): 138 to 1,134 s each on 16 vCPUs (AMD EPYC, Intel Xeon).", "RPBE relaxation of a bulk crystal, in our DFT code (2 atoms): 10 s on 8 vCPUs (AMD EPYC).", "RPBE single point, in our DFT code, 3 runs (20 to 49 atoms): 98 to 328 s each on 16 vCPUs (AMD EPYC).", "PBEsol single point, in our DFT code (49 atoms): 31 s on one H200.", "RPBE single point, in our DFT code (49 atoms): 21 s on one H200.", "r²SCAN transmission in our DFT code (93 atoms): 47 s on one H200.", "PBEsol transmission in our DFT code (93 atoms): 49 s on one H200.", "LAK transmission in our DFT code (93 atoms): 65 s on one H200.", "search for forms with N moved into an interface with the learned potentials PET-MAD-XS and PET-MAD (49 atoms): 88 s on 16 vCPUs (Intel Xeon).", "r²SCAN relaxation of the stack, in our DFT code, 2 runs (49 atoms): 20 to 32 s each on one H100."]}